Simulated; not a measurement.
{"formula": "ScSbO4", "space_group": "I4_1md", "property": "band gap", "method": {"name": "HSE06, without phonons or spin–orbit coupling, but for the values that name the coupling", "program": "dft", "known_error": "In our tests on 31 oxides and halides of Zn, Cd, Ga, In, Ge, Sn or Sb, HSE06's gap was nearly always narrower than the measured one, by 0.55 eV on average."}, "notes": ["The change that spin–orbit coupling makes to the gap is from HSE06 made self-consistent with it."], "values": {"band_gap_eV": 3.03, "gap_type": "direct", "valence_top_at": "Γ", "conduction_bottom_at": "Γ", "least_direct_gap_eV": 3.03, "band_gap_with_spin_orbit_eV": 3.04, "least_direct_gap_with_spin_orbit_eV": 3.04}, "structure": {"cell": {"a": 6.675, "c": 6.382}, "sites": [["Sc", "4a", 0, 0, 0], ["Sb", "4a", 0, 0, 0.4827], ["O", "8b", 0, 0.1926, 0.7264], ["O", "8b", 0, 0.1941, 0.2566]], "relaxed_in": "r²SCAN", "starting_structure": "a calculated one from the Open Quantum Materials Database"}, "ground_state": {"method": "r²SCAN", "program": "dft", "energy_above_hull_meV_per_atom": 23, "band_gap_eV": 2.0, "band_gap_with_spin_orbit_eV": 2.0, "magnetic_order": "none"}, "notes_on_the_results": {"notes": ["The remaining notes are on the crystal's structure and ground state.", "The crystal lies 23 meV per atom above another structure of this formula, one from OQMD in space group P2_1/c."]}, "run_times": {"this_property": ["HSE06 single point, 2 runs (12 atoms): 5 s (3×3×3 k-mesh) and 14 s (4×4×4 k-mesh) on 16 vCPUs (AMD EPYC).", "HSE06+SOC single point (12 atoms, 3×3×3 k-mesh): 50 s on 16 vCPUs (AMD EPYC).", "Together these used 18 vCPU-minutes."]}}